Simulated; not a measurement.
{"formula": "CuAlTeS", "space_group": "Cc", "property": "point defect", "of": {"defect": "F on Te's site"}, "method": {"name": "r²SCAN supercell at one k-point, searched from several starting structures in PBEsol, corrected for its size, and set against HSE06's band edges", "program": "VASP 6.6.1, with our DFT code for the band edges and the permittivity, and pydefect 0.10.1 for the correction"}, "notes": ["Charges from +1 to −1 were calculated, in a supercell of 48 atoms whose images lie 10.5 Å apart. There, at one mean-value k-point, away from Γ, VASP relaxed eleven defect structures with PBEsol, and then, with r²SCAN, the best at each charge that the defect held. A relaxation stops, often at its first step in the second functional, once it is predicted to gain under 4 meV more in the first or 8 meV in the second, and that gain is counted. One that runs out of steps may have up to 50 meV left. The size correction (after Kumagai and Oba) uses a static permittivity of 9.3 to 9.8 by axis.", "F₂ is taken as no richer than at 1000 K and 1 bar, and all else is at 0 K.", "The remaining notes are on the crystal's structure and ground state.", "r²SCAN puts Cu's and Ag's filled d levels too high, so such a compound's gap is typically 0.6 to 1.1 eV too narrow, and can close."], "caution": "Some of these results are doubtful; see the notes after them.", "structure": {"cell": {"a": 8.003, "b": 8.001, "c": 6.83, "beta": 124.73}, "sites": [["Cu", "4a", 0, 0.1511, 0], ["Al", "4a", 0.0449, 0.3941, 0.4986], ["Te", "4a", 0.148, 0.121, 0.7497], ["S", "4a", 0.15, 0.3788, 0.249]], "relaxed_in": "r²SCAN", "starting_structure": "a calculated one from the Open Quantum Materials Database"}, "values": {"host_band_gap_eV": 2.48, "stable_charges": [1, -1], "transition_levels": [{"charges": "+1/-1", "above_valence_band_eV": 1.51, "below_conduction_band_eV": 0.97}], "formation_energy_with_fermi_level_at_valence_band_top_eV": {"+1": 1.08, "0": 2.74, "-1": 4.1}, "formation_energy_with_fermi_level_in_mid_gap_eV": 2.32, "growth_for_these_energies": {"favours_the_defect": "most", "chemical_potentials_from_elements_at_0_K_eV": {"F": -4.84, "Te": -0.38}, "in_equilibrium_with": ["the phases into which the crystal would decompose, in its place", "elemental Cu", "solid CuAlS₂ from the Materials Project", "solid CuAlTe₂ from the Materials Project", "solid AlF₃ from the Materials Project", "solid CuAl₅S₈ from the Materials Project"]}}, "ground_state": {"method": "r²SCAN", "program": "our DFT code", "energy_above_hull_meV_per_atom": 45, "magnetic_order": "none"}, "notes_on_the_results": {"notes": ["Aligned by the mean electrostatic potential, HSE06's valence-band top lies 0.63 eV below r²SCAN's, and its conduction-band bottom 0.02 eV above r²SCAN's, whose gap is 1.84 eV with the supercell's settings. These values leave out spin–orbit coupling, which narrows the ground state's gap by 0.02 eV. Unless it is said below, a deep level stays put while those edges move, so its depth changes by that edge's shift.", "The level (+1/−1) takes more than one electron at once (negative U), and there the charge 0 lies 0.15 eV higher.", "At a charge of +1, it has 2 Al at 1.87 to 1.90 Å, where Te had 2 Cu at 2.59 Å and 2 Al at 2.61 Å (of which 2 Cu are now 3.86 to 3.96 Å away), and lies 1.2 Å off the site. At a charge of −1, it has 1 Al at 1.70 Å and 1 Cu at 2.54 Å, where Te had 2 Cu at 2.59 Å and 2 Al at 2.61 Å (of which 1 Cu is now 3.66 Å away and 1 Al is now 3.35 Å away), and lies 1.2 Å off the site, and one Al atom has moved 1.1 Å towards the defect's site.", "These energies put the crystal 45 meV per atom above its competing phases of other formulas, so it is taken as level with them, which narrows the chemical potentials' range or fixes them.", "At a charge of −1 the defect can capture a hole from the valence-band top, which frees 1.36 eV. Its luminescence isn't settled, since with the atoms held the charge of 0 didn't stay on the defect, so these numbers are only for information. The atoms then rearrange, by 10.0 amu^½ Å in mass-weighted distance, and give 0.70 eV to phonons, so the emission peaks at 0.65 eV. Of that relaxation, 0.04 eV is the correction for the cell's size, mostly for the ions' polarisation beyond it. The motion and its forces are only those within the cell. An atom moves by 1.5 Å or more, so that distance is too long if a like site lies nearer. By the forces that set off that motion, the phonons' mean energy is 8 meV, and so the Huang–Rhys factor is 91. That makes the band 0.17 eV wide at half its height in the cold, and 0.45 eV at 300 K. The two states' parabolas cross 0.15 eV up, which is the classical barrier to capture without light. Any error in HSE06's gap passes into these energies. This capture is at the level (0/−1), 1.36 eV above the valence-band top and 1.13 eV below the conduction-band bottom. That isn't among the levels above, since the state at a charge of 0 misses being stable by 0.15 eV where it comes nearest. In that state, with one unpaired electron and 45% of the atoms' spin on one Al, it has 2 Al at 1.76 to 2.03 Å, where Te had 2 Cu at 2.59 Å and 2 Al at 2.61 Å (of which 2 Cu are now 3.81 to 3.87 Å away), and lies 1.2 Å off the site.", "Only the nearest neighbours are listed, so longer bonds may be left out. HSE06 often makes so wide a gap too narrow, by a few tenths of an eV or, in the widest, by over 2 eV, so levels may lie further from one edge or both than is given, and one just inside the true gap may be missed. The edges' error also passes into the formation energies of charged states, and of those with a shallow or localised carrier."], "on_the_method": {"known_error": "Twenty donors' levels were 0.15 eV from measured ones on average, but the seven deeper than 0.1 eV were 0.4 off and the worst 1.4; formation energies were 0.5 eV off for Schottky and Frenkel pairs, nearly all in halides, and a like calculation of neutral oxygen vacancies was 0.8 eV off."}}, "run_times": {"this_property": ["Our DFT code, r²SCAN single point (8 atoms, 60 k-points): 6 s on 4 vCPUs (AMD EPYC 9R45).", "Our DFT code, HSE06 single point with band energies (8 atoms, 60 k-points, bands at 2 k-points): 96 s on 16 vCPUs (Intel Xeon).", "Our DFT code, r²SCAN single point with band energies (8 atoms, 5×5×5 k-mesh, bands at 4 k-points): 8 s on 4 vCPUs (AMD EPYC 9R45).", "Our DFT code, r²SCAN DFPT Γ-point phonons, permittivity and Born charges with their ground state (8 atoms, 80 k-points, 288-point k-mesh for the density and further k-points of its own for the field's response): 86 s on 16 vCPUs (AMD EPYC).", "pydefect, finite-size charge corrections, 11 runs: 2 s each on 4 vCPUs (AMD EPYC), summing to 22 s.", "Its runs, timed or not, include those on the perfect crystal, and any on an element, but not those behind its hull of competing phases."]}}